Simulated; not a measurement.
{"formula": "Ag5Sn3", "space_group": "Cmcm", "property": "Bader charges", "method": {"name": "r²SCAN, with Bader's analysis of the density", "program": "our DFT code", "known_error": "In our tests on over 100 crystals, our DFT code's and VASP's mean charges of an element differed by 0.01 e in the median, and by about 0.3 e at most, in perchlorates, where our DFT code's match a calculation with all the electrons."}, "notes": ["Sites are numbered by element in the order of the structure's list, and are given only where an element's atoms differ by 0.05 e or more.", "A Bader charge is not an oxidation state: in a salt it's usually smaller, and in an alloy it also counts how the atoms share the space.", "Our own script averages the atoms' charges, and gives any maximum of the density on a bond between two like atoms of a non-metal or metalloid to those atoms.", "Electrons between the atoms, as in an electride, count as an atom's unless the density has a maximum there.", "The values leave out spin–orbit coupling.", "The remaining notes are on the crystal's structure and ground state.", "r²SCAN puts grey tin, the reference for Sn, about 0.1 eV per atom too far below white tin, the metal (against the real difference in Mehl et al., arXiv:2010.07168). So a metal's formation energy can be about 0.1 eV too high for each Sn atom, as our fit to measured intermetallics also finds, with a wide scatter. That changes its energy above the hull only where elemental Sn is a competing phase."], "structure": {"cell": {"a": 9.079, "b": 6.989, "c": 10.484}, "sites": [["Ag", "4c", 0, 0.0257, 0.25], ["Ag", "8f", 0, 0.3174, 0.0557], ["Ag", "8g", 0.2254, 0.3181, 0.25], ["Sn", "4c", 0, 0.619, 0.25], ["Sn", "8e", 0.2044, 0, 0]], "relaxed_in": "r²SCAN", "starting_structure": "a calculated one from the Alexandria database"}, "values": {"mean_charges_e": {"Ag": -0.17, "Sn": 0.28}, "charges_of_unlike_sites_e": {"Ag1": -0.08, "Ag2": -0.23, "Ag3": -0.15}, "mean_basin_volumes_Å3": {"Ag": 19.3, "Sn": 23.3}}, "ground_state": {"method": "r²SCAN", "program": "our DFT code", "energy_above_hull_meV_per_atom": 115, "magnetic_order": "none"}, "run_times": {"this_property": ["Our DFT code, r²SCAN single point with Bader charges (16 atoms, 288 k-points): 12 s on 16 vCPUs (AMD EPYC)."]}}